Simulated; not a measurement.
{"formula": "Bi3FeCr2O12", "space_group": "C2/c", "property": "relaxed structure and formation energy", "method": {"name": "r²SCAN+U (U = 2.5 eV on Fe and 1 eV on Cr)", "program": "dft", "known_error": "On oxides and halides with a U in our tests, it missed measured formation enthalpies by 0.03 eV per atom and volumes by 1% on average. Its competing phases and elements may have used any of our builds. Put on one zero, their energies agreed within 0.13 meV per atom in nine of ten, but about one magnetic run in fifty ended in another state."}, "notes": ["DFT took every step of the relaxation. No distortion of lower symmetry was looked for, except any that an order of spins or orbitals brings, so the crystal may be unstable against one.", "The values with spin–orbit coupling rest on a further run, with no atom moved and the spins started along c. All the others leave it out. In our tests on four compounds of Pb, formation energies lay 0.12 eV per atom below measured enthalpies on average without the coupling, and 0.03 below with it.", "The hull is built from a list of measured and predicted phases of these elements, in the same method. Most of those were relaxed by a learned potential and then loosely by DFT, which in a few left the potential's cell as it was.", "The energies of the metals with a U, and of O₂, F₂ and Cl₂, each have a shift that is fitted to measured formation enthalpies.", "A label such as Bi1 counts that element's sites, in the structure's order.", "The formation energy is relative to rhombohedral Bi, Fe's fitted energy, Cr's fitted energy and O₂'s fitted energy.", "Our list of phases has no other structure of this formula, so none was compared.", "In our tests on oxides, the gap in r²SCAN with a U missed measured ones by 0.5 eV on average, and was about as often too wide as too narrow.", "r²SCAN+U can choose the wrong magnetic order, or give one to a crystal that really has none."], "caution": "Some of these results are doubtful; see the notes after them.", "values": {"formation_energy_eV_per_atom": -1.606, "energy_above_hull_meV_per_atom": 0, "band_gap_eV": 2.01, "density_g_per_cm3": 6.75, "volume_Å3_per_atom": 13.38, "magnetic_order": "antiferromagnetic", "kind_of_order_is_decided_in_this_method": true, "net_moment_μB_per_formula_unit": 0.0, "formation_energy_with_spin_orbit_eV_per_atom": -1.523, "band_gap_with_spin_orbit_eV": 2.0, "dimensions_of_bonding": 3, "is_polar": false, "nearest_neighbours_Å": {"Cr–O": 1.62, "Fe–O": 1.91, "Bi–O": 2.18}, "neighbours": {"Bi1": "8 O (4 at 2.18 to 2.33 and 4 at 2.84 to 2.98 Å)", "Bi2": "8 O at 2.21 to 2.75 Å", "Fe": "6 O (2 at 1.91, 2 at 1.93 and 2 at 2.71 Å) [FeO₄ tetrahedron, angles 99 to 130°; 2 more O at 3.21 Å]", "Cr": "4 O at 1.62 to 1.71 Å [CrO₄ tetrahedron, angles 107 to 113°]", "O1": "1 Fe at 1.91 Å and 2 Bi at 2.18 and 2.24 Å", "O2 and O5": "1 Cr at 1.62 to 1.63 Å and 2 Bi at 2.67 to 2.98 Å", "O3": "2 Fe at 1.93 and 2.71 Å and 2 Bi at 2.21 and 2.27 Å", "O4": "1 Cr at 1.71 Å and 2 Bi at 2.33 and 2.50 Å", "O6": "1 Cr at 1.64 Å and 2 Bi at 2.62 and 2.65 Å"}, "shortest_distances_of_other_pairs_Å": {"Bi–Fe": 3.48, "Bi–Cr": 3.57, "Fe–Fe": 3.6, "Bi–Bi": 3.63, "Cr–Cr": 3.89}, "lowest_mixture_of_other_formulas": [{"formula": "Bi6Cr2O15", "space_group": "Ccc2", "share_of_atoms": 0.511, "formation_energy_eV_per_atom": -1.566, "structure_is_from": "the Materials Project"}, {"formula": "Bi2Cr4O15", "space_group": "P-1", "share_of_atoms": 0.35, "formation_energy_eV_per_atom": -1.592}, {"formula": "Fe2O3", "space_group": "R-3c", "share_of_atoms": 0.139, "formation_energy_eV_per_atom": -1.703, "structure_is_from": "the Materials Project"}], "energy_above_that_mixture_meV_per_atom": -11}, "structure": {"cell": {"a": 16.467, "b": 11.802, "c": 5.148, "beta": 105.66}, "sites": [["Bi", "4e", 0, 0.1621, 0.25], ["Bi", "8f", 0.1574, 0.3853, 0.4141], ["Fe", "4e", 0, 0.6067, 0.25], ["Cr", "8f", 0.1655, 0.1304, 0.9269], ["O", "8f", 0.0482, 0.3025, 0.5224], ["O", "8f", 0.0897, 0.0559, 0.7386], ["O", "8f", 0.0896, 0.4622, 0.0242], ["O", "8f", 0.1215, 0.2119, 0.1279], ["O", "8f", 0.208, 0.2058, 0.7337], ["O", "8f", 0.2404, 0.0513, 0.1173]], "relaxed_in": "r²SCAN+U (U = 2.5 eV on Fe and 1 eV on Cr)", "before_relaxation": {"source": "a guess, made by putting other elements into another crystal's structure, and relaxing or resizing it with learned potentials", "space_group": "C2/c", "cell": {"a": 16.395, "b": 11.978, "c": 5.138, "beta": 105.31}, "sites": [["Bi", "4e", 0, 0.1679, 0.25], ["Bi", "8f", 0.1586, 0.3869, 0.4067], ["Fe", "4e", 0, 0.6068, 0.25], ["Cr", "8f", 0.1667, 0.1346, 0.9339], ["O", "8f", 0.0492, 0.3051, 0.5242], ["O", "8f", 0.0905, 0.0597, 0.7531], ["O", "8f", 0.0909, 0.4603, 0.0104], ["O", "8f", 0.1224, 0.2157, 0.1351], ["O", "8f", 0.208, 0.2078, 0.7316], ["O", "8f", 0.2426, 0.0567, 0.1255]]}}, "notes_on_the_results": {"notes": ["Through its 8 O, Bi1 shares edges with 4 Bi, and corners with 2 Fe and 6 Cr. Through its 8 O, Bi2 shares edges with 4 Bi and 2 Fe, and corners with 1 Fe and 5 Cr. Through its 6 O, Fe shares edges with 4 Bi and 2 Fe, and corners with 4 Bi. Through its 4 O, Cr shares corners with 8 Bi.", "Started from a learned potential's guess instead, DFT ends with 10 of the 36 atoms over 0.15 Å from the places that are given, by up to 0.37 Å for O, in a cell that is strained by up to 4%. That is 63 meV lower for all 36 atoms together, though on another k-mesh.", "The relaxed crystal is itself among the listed phases, one built by analogy with a form of Bi₃FeMo₂O₁₂.", "Occupations of the d shells' natural orbitals, out of 1 for each spin, with U = 1 eV on Cr and 2.5 eV on Fe: Fe, majority 1.00, 0.99 × 4 and minority 0.23, 0.20, 0.17, 0.12, 0.10; Cr, 0.45, 0.44, 0.43, 0.42 × 2 in both spins.", "Whether the band gap is direct is left open, since the calculated cell, of 72 atoms, is nearly 6 copies of a smaller one, whose bands it folds together."]}, "run_times": {"relaxation_and_ground_state": ["The learned potential PET-OMat, first guess at the structure, which DFT may not use (36 atoms): 20 s on 4 vCPUs (AMD EPYC).", "r²SCAN+U single point, 26 runs (spin-polarised): from 12 s (36 atoms, 24 k-points) to 37 s (72 atoms, 12 k-points, light settings) on 16 vCPUs (AMD EPYC), summing to 10 min.", "r²SCAN+U single point, 2 runs (36 atoms, 24 k-points, light settings): 22 to 23 s each on 4 vCPUs (AMD EPYC).", "r²SCAN+U relaxation, 12 runs (spin-polarised): from 24 s (36 atoms, 12 k-points, 7 steps) to 4.6 min (72 atoms, 48 k-points, 6 steps) on 16 vCPUs (AMD EPYC), summing to 19 min.", "r²SCAN+U single point with band energies, 4 runs (72 atoms, spin-polarised): from 63 s (8 k-points, bands at 15 k-points) to 4.8 min (48 k-points, bands at 68 k-points) on 16 vCPUs (AMD EPYC), summing to 14 min.", "r²SCAN+U+SOC single point with band energies (72 atoms, 8 k-points, bands at 15 k-points): 3.4 min on 16 vCPUs (AMD EPYC).", "Together these used 12 vCPU-hours."]}}